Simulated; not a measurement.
{"formula": "MgZn3O4", "space_group": "Cm", "property": "band gap", "method": {"name": "HSE06, without phonons or spin–orbit coupling, but for the values that name the coupling", "program": "dft", "known_error": "In our tests on 31 oxides and halides of Zn, Cd, Ga, In, Ge, Sn or Sb, HSE06's gap was nearly always narrower than the measured one, by 0.55 eV on average."}, "values": {"band_gap_eV": 3.08, "gap_type": "direct", "valence_top_at": "Γ", "conduction_bottom_at": "Γ", "least_direct_gap_eV": 3.08, "band_gap_with_spin_orbit_eV": 3.07}, "measured": ["Measured on MgZn3O4 (alloy, P63mc): band gap 3.83 eV (film, optical absorption).", "Measured on Mg0.25Zn0.75O (alloy, wurtzite, P63mc): band gap 3.8 eV (film, 300 K, optical absorption)."], "structure": {"cell": {"a": 11.784, "b": 3.25, "c": 5.609, "beta": 118.43}, "sites": [["Mg", "2a", 0, 0, 0], ["Zn", "2a", 0.2474, 0, 0.9094], ["Zn", "2a", 0.4985, 0, 0.495], ["Zn", "2a", 0.7481, 0, 0.4147], ["O", "2a", 0.0565, 0, 0.7219], ["O", "2a", 0.3064, 0, 0.3042], ["O", "2a", 0.5571, 0, 0.2204], ["O", "2a", 0.8096, 0, 0.8084]], "relaxed_in": "r²SCAN", "starting_structure": "a calculated one from the Materials Project"}, "ground_state": {"method": "r²SCAN", "program": "dft", "energy_above_hull_meV_per_atom": 25, "band_gap_eV": 1.82, "magnetic_order": "none"}, "notes_on_the_results": {"notes": ["The gap with spin–orbit coupling is HSE06's, less the 0.01 eV that the coupling takes from the gap in r²SCAN on this structure."]}, "run_times": {"this_property": ["HSE06 single point with band energies (8 atoms, 108 k-points, bands at 1 k-point): 15 s on 16 vCPUs (AMD EPYC).", "r²SCAN+SOC single point with band energies (8 atoms, 96 k-points, with a search for the band edges over many further k-points): 15 s on 16 vCPUs (AMD EPYC).", "Together these used 8.0 vCPU-minutes.", "Of these, the runs added for a study of the band edges with spin–orbit coupling (methods run: r²SCAN+SOC) used 4.0 vCPU-minutes.", "A calculation may also rest on runs that weren't added for it."]}}